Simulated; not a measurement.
{"formula": "Sc2Zn7", "space_group": "Cmcm", "property": "optical response and colour of a metal", "method": {"name": "r²SCAN", "program": "dft", "known_error": "In our tests on 21 metals, its reflectance near 633 nm missed the measured one by 4 percentage points in the median, but by 19 to 28 in copper, TiN and AuAl₂, and in an earlier test by 38 in VN."}, "notes": ["The spectrum is that of independent particles, without local fields or spin–orbit coupling. The free electrons' damping isn't calculated, but taken as 0.1 eV. The transitions between bands are smeared by 0.1 eV, and their lifetimes, which would smooth peaks and dips, are left out.", "A reflectance is a flat surface's at normal incidence, and the colour is that of its mirror reflection in daylight. They and ε are means over polarisations. The film is free-standing and has that mean ε, and the sunlight is AM1.5G. The sphere is far smaller than the wavelength, and a value for a range is a mean over photon energy.", "The lowest plasmon is taken as the first energy at which ε₁ rises through zero with an ε₂ under 2, or under 5 if that zero is sharp. The strongest peak of energy loss can lie far higher. Over 8 eV ε₁ often grazes zero, so the plasmon can be many eV wide, and another zero could have counted. Its energy hasn't been tested against measurement."], "values": {"unscreened_plasma_energy_of_free_electrons_eV": 3.09, "least_unscreened_plasma_energy_over_polarisations_eV": 2.97, "polarisation_of_plasmon_and_onset": "none, as they are those of the mean ε", "lowest_plasmon_eV": 13.1, "interband_onset_eV": null, "reflectance_percent": {"450 nm": 61, "550 nm": 62, "633 nm": 62, "650 nm": 62}, "permittivity_at_633_nm": {"ε1": -5.3, "ε2": 26}, "interband_ε2": {"0.5 eV": 67, "0.75 eV": 60, "1 eV": 50, "1.25 eV": 43, "1.5 eV": 37, "2 eV": 26, "3 eV": 12, "5 eV": 10}, "plasmonic_quality_−ε1/ε2_at_633_nm": 0.2, "colour_CIELAB": {"L*": 83, "a*": -1, "b*": 1, "C*": 2}, "sunlight_absorbed_by_an_opaque_piece_percent": 37, "daylight_through_a_10_nm_film_percent": 18, "width_of_hyperbolic_range_eV": 0.0, "absorption_of_a_small_sphere_in_water_um2_per_um3": {"400 to 700 nm": 14, "700 to 1350 nm": 3.7}, "mean_interband_ε2_from_800_to_2500_nm": 50}, "structure": {"cell": {"a": 8.589, "b": 5.091, "c": 12.888}, "sites": [["Sc", "8f", 0, 0.1613, 0.1227], ["Zn", "4c", 0, 0.6627, 0.25], ["Zn", "8g", 0.2489, 0.4132, 0.25], ["Zn", "16h", 0.1615, 0.3315, 0.5749]], "relaxed_in": "r²SCAN", "starting_structure": "a guess, made by putting other elements into another crystal's structure, and relaxing or resizing it with learned potentials"}, "ground_state": {"method": "r²SCAN", "program": "dft", "energy_above_hull_meV_per_atom": 5, "magnetic_order": "none"}, "notes_on_the_results": {"notes": ["The free electrons' plasma energy is 3.09 eV (3.2 along a, 3.1 along b and 3.0 along c). The mean ε₁ first rises through zero at 0.56 eV, but with an ε₂ of 67 that is too damped to count as a plasmon. The lowest zero that is sharp, or has little loss, is the plasmon at 13.10 eV.", "The mean ε₂ of the transitions between bands is already over 1 at 0.3 eV, the lowest energy that is looked at, so no onset is given. A clear window, in which it stays under 1 just above the plasmon, is looked for only where the plasmon lies under 5 eV.", "At 633 nm, depending on the polarisation, it reflects 61% along a, 61% along b and 63% along c, a contrast of 3 points by the unrounded values.", "The absorption of a small sphere of it in water has no strong, clear peak between 0.5 and 5 eV, but rises to 48 μm² per μm³ by 5 eV. The sphere's plasmon needs ε₁ near −3.5 and a small ε₂.", "From 0.82 eV to 1.21 eV, ε₁ is negative for one polarisation and positive for another, and that is the widest of several such stretches. But to count as hyperbolic it has to be larger in size than ε₂ in both, and no such range is 0.05 eV wide. Within that stretch it comes nearest at 0.92 eV, where ε is 5.1 + 57i along a, −4.4 + 51i along b and 0.94 + 63i along c."]}, "run_times": {"this_property": ["r²SCAN single point with independent-particle optics (18 atoms, 252 k-points, 213 bands, k·p interpolation between the k-points): 88 s on 16 vCPUs (AMD EPYC)."]}}